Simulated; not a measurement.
{"formula": "Cs3Pa3US8", "space_group": "R-3m", "property": "Bader charges", "method": {"name": "r²SCAN+rVV10, with Bader's analysis of the density", "program": "our DFT code", "known_error": "In our tests on over 100 crystals, our DFT code's and VASP's mean charges of an element differed by 0.01 e in the median, and by about 0.3 e at most, in perchlorates, where our DFT code's match a calculation with all the electrons."}, "notes": ["A Bader charge is not an oxidation state: in a salt it's usually smaller, and in an alloy it also counts how the atoms share the space.", "Our own script averages the atoms' charges, and gives any maximum of the density on a bond between two like atoms of a non-metal or metalloid to those atoms.", "Electrons between the atoms, as in an electride, count as an atom's unless the density has a maximum there.", "The values leave out spin–orbit coupling.", "The remaining notes are on the crystal's structure and ground state.", "Few compounds of Pa have been made, so a missing competing phase is likelier than usual.", "A partly filled 5f shell has several states in r²SCAN, and a calculation can end in one that is up to 0.1 eV per atom above the lowest, with another gap and another ranking of the magnetic orders.", "The ground state's moments on protactinium and uranium are the spins alone, without the orbital moments that spin–orbit coupling brings. The real moments on protactinium and uranium, and their order, may be quite different, or they may vanish.", "r²SCAN puts the filled 5f levels of protactinium and uranium too high and the empty ones too low, which can close a gap.", "r²SCAN+rVV10 can give a metal moments that are too large, or that the real one lacks, and can choose the wrong order."], "caution": "The crystal's structure or ground state is in some doubt; see the notes after the results.", "structure": {"cell": {"a": 8.062, "c": 24.67}, "sites": [["Cs", "9d", 0.5, 0, 0.5], ["Pa", "9e", 0.5, 0, 0], ["U", "3a", 0, 0, 0], ["S", "6c", 0, 0, 0.2713], ["S", "18h", 0.1651, 0.8349, 0.6048]], "relaxed_in": "r²SCAN+rVV10", "starting_structure": "a calculated one from the Alexandria database"}, "values": {"mean_charges_e": {"Cs": 0.78, "Pa": 2.07, "U": 1.89, "S": -1.31}, "mean_basin_volumes_Å3": {"Cs": 36.7, "Pa": 21.2, "U": 21.1, "S": 31.6}}, "ground_state": {"method": "r²SCAN+rVV10", "program": "our DFT code", "energy_above_hull_meV_per_atom": 48, "magnetic_order": "antiferromagnetic", "kind_of_order_is_decided_in_this_method": false}, "notes_on_the_results": {"notes": ["The basins leave out 3% of the cell, where the density is under 0.001 electrons per bohr³.", "The remaining notes are on the crystal's structure and ground state.", "The magnetic order is undecided, since the lowest states are too close to rank with confidence."]}, "run_times": {"this_property": ["Our DFT code, r²SCAN+rVV10 single point with Bader charges (30 atoms, 100 k-points, spin-polarised): 3.0 min on 16 vCPUs (Intel Xeon)."]}}